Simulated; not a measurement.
{"series": "A vacancy on As's site in InAs, at each charge, as a scatterer of heat", "what_changes": "the charge", "about": "These values are gathered from the members' own records, and the series may have further members that aren't given here. A pair of members is compared in the methods that have both. The methods disagree on it if two put it in opposite orders, each by more than any stated margin, and it's otherwise too close to tell if one is within that margin. Signs are counted likewise. A percentage is null where the mean size is within the margin. Agreement between methods doesn't show that they're right.", "quantities": [{"quantity": "the thermal resistivity that 1e20 defects per cm³ add at 300 K, in m K/kW", "methods_and_checks": ["Each value is from VASP's force constants in that method, our T-matrix for one defect, and phono3py's Boltzmann equation, with our own sum over the three lowest branches. HSE06 and PBEsol take part of their force constants from r²SCAN, so the three aren't independent. Scattering by free carriers is left out, and for dopants that give them the measured added resistivity is typically four times r²SCAN's. For other impurities r²SCAN's is typically off by a factor of 1.6, either way. Both missed our pass mark of 1.5. Defects nearly always lower the conductivity, so the tally of signs says little here."], "members": [{"member": "a charge of +3", "r²SCAN": 68.6, "HSE06": 61.4, "PBEsol": 77.0}, {"member": "a charge of +1", "r²SCAN": 71.0, "HSE06": 63.3, "PBEsol": 82.9}], "agreement": {"all methods": {"on_each_member's_sign": {"agree": 2, "disagree": 0}, "on_each_pair's_order": {"agree": 1, "disagree": 0}}, "HSE06 against r²SCAN": {"on_each_member's_sign": {"agree": 2, "disagree": 0}, "on_each_pair's_order": {"agree": 1, "disagree": 0}, "mean_difference": -7.45, "mean_absolute_difference_as_percent_of_the_mean_size": 10.7, "mean_absolute_difference_in_changes_between_members_as_percent_of_their_mean_size": 20.8}, "PBEsol against r²SCAN": {"on_each_member's_sign": {"agree": 2, "disagree": 0}, "on_each_pair's_order": {"agree": 1, "disagree": 0}, "mean_difference": 10.2, "mean_absolute_difference_as_percent_of_the_mean_size": 14.5, "mean_absolute_difference_in_changes_between_members_as_percent_of_their_mean_size": 145.8}}}, {"quantity": "the fall in the conductivity, as a mean over directions, at 300 K with 1e20 defects per cm³, in per cent", "methods_and_checks": ["Each value is from VASP's force constants in that method, our T-matrix for one defect, and phono3py's Boltzmann equation, with our own sum over the three lowest branches. HSE06 and PBEsol take part of their force constants from r²SCAN, so the three aren't independent. Scattering by free carriers is left out, and for dopants that give them the measured added resistivity is typically four times r²SCAN's. For other impurities r²SCAN's is typically off by a factor of 1.6, either way. Both missed our pass mark of 1.5. Defects nearly always lower the conductivity, so the tally of signs says little here."], "members": [{"member": "a charge of +3", "r²SCAN": 63.4, "HSE06": 63.6, "PBEsol": 62.4}, {"member": "a charge of +1", "r²SCAN": 64.2, "HSE06": 64.3, "PBEsol": 64.1}], "agreement": {"margin": 1.0, "all methods": {"on_each_member's_sign": {"agree": 2, "disagree": 0}, "on_each_pair's_order": {"agree": 0, "disagree": 0, "too_close_to_tell": 1}}, "HSE06 against r²SCAN": {"on_each_member's_sign": {"agree": 2, "disagree": 0}, "on_each_pair's_order": {"agree": 0, "disagree": 0, "too_close_to_tell": 1}, "mean_difference": 0.15, "mean_absolute_difference_as_percent_of_the_mean_size": 0.2, "mean_absolute_difference_in_changes_between_members_as_percent_of_their_mean_size": null}, "PBEsol against r²SCAN": {"on_each_member's_sign": {"agree": 2, "disagree": 0}, "on_each_pair's_order": {"agree": 0, "disagree": 0, "too_close_to_tell": 1}, "mean_difference": -0.55, "mean_absolute_difference_as_percent_of_the_mean_size": 0.9, "mean_absolute_difference_in_changes_between_members_as_percent_of_their_mean_size": null}}}]}